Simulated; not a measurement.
{"formula": "BaZnGe", "space_group": "P6_3/mmc", "property": "Seebeck coefficient against doping and temperature", "of": {"carriers": "holes"}, "method": {"name": "Boltzmann equation at a constant relaxation time, on r²SCAN's bands with spin–orbit coupling", "program": "The DFT code and BoltzTraP2 26.3.1", "known_error": "In our tests on six undoped semimetals at 300 K, it had the wrong sign in four, and missed the measured coefficients by 9 to 177 μV/K. In later tests with the DFT code on ScAs and WSi₂, whose bands overlap by over 1 eV, it had the right signs, and missed their small coefficients by up to 7 μV/K. Our only test on a doped crystal whose bands overlap by over 0.1 eV in r²SCAN was Cu₃SbSe₄, which is really a semiconductor, and there it missed measured coefficients by up to 340 μV/K. Our checks add no k-points between the lines that a note describes, so a value can occasionally be off by several times what they show, above all where many bands cross near an edge, as in a supercell."}, "notes": ["Each mass is that of one parabolic band with as many holes and the same conductivity or Seebeck coefficient. Those are of the holes alone, and count the undoped crystal's own among them.", "The values without an axis are for grains of all orientations side by side.", "While one sign of carrier conducts, the coefficient depends on how the relaxation time changes with energy, and not on its length. The second set of values has scattering in proportion to the density of states, which in doped crystals missed measurements by more, nearly always falling short, and sometimes had the wrong sign. Among undoped semimetals it had the measured sign in CoSi, NbP, NbAs, TaAs and ScAs, but on r²SCAN's bands not in Fe₂VAl.", "Doping only moves the Fermi level in the static crystal's bands, which is crude at 10²¹ per cm³. Phonon drag and polarons are left out, and whether the crystal can be so doped or so heated isn't calculated."], "caution": "Some of these results are doubtful; see the notes after them.", "values": {"net_doping_per_cm3": [1e+18, 1e+19, 1e+20, 1e+21], "seebeck_coefficient_microvolt_per_K": {"300 K": [-2, -2, -2, 4], "600 K": [-3, -3, -2, 15], "900 K": [-1, -1, 1, 27]}, "seebeck_coefficient_with_scattering_by_density_of_states_microvolt_per_K": {"300 K": [7, 7, 6, -11], "600 K": [9, 9, 8, -6], "900 K": [12, 12, 10, 0]}, "seebeck_coefficient_by_axis_microvolt_per_K": {"a": {"300 K": [2, 2, 2, 6], "600 K": [4, 4, 5, 21], "900 K": [10, 10, 12, 34]}, "c": {"300 K": [-31, -31, -32, -42], "600 K": [-58, -58, -60, -71], "900 K": [-78, -78, -79, -78]}}, "conductivity_over_relaxation_time_1e18_per_ohm_m_s": {"300 K": [69, 69, 69, 69], "600 K": [70, 70, 70, 72], "900 K": [72, 72, 72, 77]}, "conductivity_over_relaxation_time_by_axis_1e18_per_ohm_m_s": {"a": {"300 K": [91, 91, 92, 98], "600 K": [92, 92, 93, 100], "900 K": [95, 95, 96, 110]}, "c": {"300 K": [26, 26, 24, 11], "600 K": [26, 26, 25, 12], "900 K": [27, 27, 25, 15]}}, "undoped_seebeck_coefficient_microvolt_per_K": {"300 K": -2, "600 K": -4, "900 K": -1}, "undoped_seebeck_coefficient_with_scattering_by_density_of_states_microvolt_per_K": {"300 K": 7, "600 K": 9, "900 K": 12}, "undoped_seebeck_coefficient_by_axis_microvolt_per_K": {"a": {"300 K": 2, "600 K": 4, "900 K": 9}, "c": {"300 K": -31, "600 K": -58, "900 K": -77}}, "undoped_conductivity_over_relaxation_time_1e18_per_ohm_m_s": {"300 K": 69, "600 K": 70, "900 K": 72}, "undoped_conductivity_over_relaxation_time_by_axis_1e18_per_ohm_m_s": {"a": {"300 K": 91, "600 K": 92, "900 K": 95}, "c": {"300 K": 26, "600 K": 26, "900 K": 27}}, "undoped_carriers_of_each_sign_per_cm3": {"300 K": 4.9e+20, "600 K": 5.3e+20, "900 K": 6.1e+20}, "fermi_level_below_the_valence_band_top_eV": {"300 K": [0.51, 0.51, 0.52, 0.68], "600 K": [0.51, 0.51, 0.53, 0.67], "900 K": [0.52, 0.52, 0.53, 0.66]}, "conductivity_mass_in_electron_masses": {"300 K": [0.35, 0.35, 0.36, 0.51], "600 K": [0.38, 0.38, 0.39, 0.52], "900 K": [0.42, 0.42, 0.43, 0.53]}, "seebeck_mass_in_electron_masses": {"300 K": [0.49, 0.49, 0.49, 0.58], "600 K": [0.51, 0.51, 0.52, 0.74], "900 K": [0.59, 0.59, 0.6, 0.84]}, "highest_power_factor_over_relaxation_time_1e10_W_per_m_K2_s": {"300 K": 0.1, "600 K": 1.7, "900 K": 5.7}, "doping_at_that_power_factor_per_cm3": {"300 K": 1e+21, "600 K": 1e+21, "900 K": 1e+21}, "seebeck_coefficient_at_that_power_factor_microvolt_per_K": {"300 K": 4, "600 K": 15, "900 K": 27}, "overlap_of_these_bands_eV": 0.78}, "structure": {"cell": {"a": 4.424, "c": 9.782}, "sites": [["Ba", "2a", 0, 0, 0], ["Zn", "2c", "1/3", "2/3", 0.25], ["Ge", "2d", "1/3", "2/3", 0.75]], "relaxed_in": "r²SCAN", "starting_structure": "a measured one from the Crystallography Open Database"}, "ground_state": {"method": "r²SCAN", "program": "dft", "energy_above_hull_meV_per_atom": 0, "magnetic_order": "none"}, "notes_on_the_results": {"notes": ["The undoped crystal's own electrons and holes change the coefficient by 10 μV/K or more up to 10²¹ per cm³ at 300 K, up to 10²¹ at 600 K and up to 10²¹ at 900 K, and the second set's often at heavier doping and lower temperature too. Those values, of which some even have their sign reversed, hang on the overlap, and on giving electrons and holes the same relaxation time. r²SCAN can close a real gap. HSE06 gives these bands no gap.", "The bands have an overlap of 0.78 eV, against an overlap of 0.72 eV without spin–orbit coupling. A narrow gap or an overlap can change much with the method, and these results with it.", "Within 0.3 eV of their top, the valence bands have maxima at a point near k = (0, 0, 0.06) (2 valleys) and at Γ (one valley, 0.11 eV lower). Here k is in the reciprocal axes of the conventional cell. Valleys with a barrier of under 15 meV between them count as one. Where two bands cross, the interpolation can make the crossing look like a valley.", "The sums count the calculated bands' states within 1.2 eV of the band edges, with BoltzTraP2's limit on the Fermi function's argument (fd._FD_XMAX) set to 60. For the second set, our script finds the mean squared velocity at each energy in bins of 0.005 meV, on up to eight randomly shifted k-meshes.", "BoltzTraP2 interpolated the bands from 1,598 k-points that symmetry leaves distinct, and misses further points in and around the overlap by about 2 meV. The crystal's lattice planes lie up to 9.8 Å apart, so each k-point near a band edge was put on a line of 16 across the zone, at right angles to those planes. As a check, the sums were repeated with lines of half as many, and with a Fourier series that is smoother from one line to the next, and on a coarser mesh of the interpolated bands, each time with other random shifts. That changes the given tables of Seebeck coefficients and conductivities by 2% or less, with a coefficient's size taken as at least 86 μV/K and at most 500.", "If the real crystal has a gap, even HSE06 may leave it too narrow or closed, since the structure was relaxed without one, which can move the bonds that set it.", "The undoped values hang on the overlap, and the coefficient above all on the assumption that electrons and holes have the same relaxation time. At 300, 600 and 900 K the two sets disagree even in its sign, so the bands alone don't settle it.", "The highest power factor is sought among the dopings of 10¹⁷ to 10²¹ per cm³ that give the coefficient the carriers' own sign, and leave the Fermi level within 0.5 eV of the overlap. At 300, 600 and 900 K it is still rising at one of those limits. At 300, 600 and 900 K its coefficient is under 100 μV/K in size, so the carriers' own conduction of heat would leave a poor thermoelectric."]}, "run_times": {"this_property": ["r²SCAN+SOC single point with band energies, 4 runs (6 atoms, 500 k-points): from 12 s (bands at 36 k-points) to 37 s (bands at 245 k-points) on 16 vCPUs (AMD EPYC), summing to 1.7 min.", "r²SCAN+SOC single point with band energies, 4 runs (6 atoms, 500 k-points): from 3.0 min to 4.4 min (both of those: bands at 238 k-points) on 4 vCPUs (Intel Xeon), summing to 15 min.", "BoltzTraP2, band interpolation and Boltzmann transport, 4 runs (6 atoms, 9 bands): from 60 s to 2.2 min (both of those: 1,598 irreducible k-points) on 4 vCPUs (AMD EPYC), summing to 6.6 min.", "BoltzTraP2, band interpolation and search for valleys (6 atoms, 9 bands, 651 irreducible k-points): 28 s on 4 vCPUs (Intel Xeon).", "Together these used 1.9 vCPU-hours."]}}